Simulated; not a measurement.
{"step": "N–H → bare N + H on a nearby anion", "site": "a dangling bond on N, backed by two Si", "place": "2.8 Å into the amorphous Si₃N₄ from interface 2, Si₃N₄ under SiO₂", "stack": "SiO₂ on Si₃N₄", "series": ["the step X–H → bare X + H on a nearby anion (X is the site's own atom), at the dangling bonds in a stack of SiO₂ on Si₃N₄"], "model": "The clean cell has 264 atoms and is 11.3 × 11.3 Å in the plane. It repeats 14 Å of amorphous Si₃N₄ and 12 Å of amorphous SiO₂, with no vacuum. The two glasses are one small, fully bonded network, of about 2.8 g/cm³ in the nitride and 2.3 in the oxide. 7% of the nitride's atoms are H, which its band edges and permittivity leave out. The cell is one of 48 networks that were annealed by switching bonds under a model of springs, with 11 H atoms on chosen sorts of site. The learned potential PET-MAD relaxed the lowest, and r²SCAN chose among eight for a low energy, a clean gap and a usual density. The cell was aged until 47 anneals and pushes with PET-MAD proposed nothing that r²SCAN put 0.01 eV lower. r²SCAN then relaxed its atoms and its period. A real interface has many local structures, and this is only one.", "method": "Plane-wave PAW DFT in our DFT code, with waves that fade out about a cutoff of 510 eV and end at 561, the one k-point (¼, ¼, ¼) and 0.01 eV of Gaussian smearing. A model of springs sketched routes for this step, with its possible partners and the sides from which they meet. A learned potential followed those, and proposed 3 routes. The meta-GGA r²SCAN took a single point at each one's top, and relaxed the ends of the lowest 1, with all atoms free in a fixed lattice. It ran a climbing-image nudged elastic band of five inner images on 1 of them. The screened hybrid HSE06 then relaxed that route's ends and band again. The values in the double range-separated hybrid HISS are single points on HSE06's structures. The values in the GGA RPBE are single points on r²SCAN's structures. The periodic images of each stage's fitted dipole are removed by this study's own model of layered dielectrics. Every functional's start, top and end were solved with a search for lower electronic states. This is one step at one site of one model, and another mechanism can be lower. The energies have no vibrations, tunnelling or temperature.", "known_errors": "Against 10 measured activation energies of H₂'s reaction with dangling bonds and of the H's loss, with zero-point terms, HSE06 was 0.35 eV off on average (16% of their size). That missed our marks, but beat predicting no change between like cases. The others' mean misses were: HISS 0.36 eV (17%), r²SCAN 0.39 eV (18%). At the Si and Ge of a channel, its barriers counted from H₂ in the gas were on average 0.33 eV too low (21%), and its energies to free an H atom 0.48 eV too high (18%). Some of the measured barriers count from H₂ dissolved in the oxide, which could move that first error by 0.1 eV (6%) either way. Those are all in Si, SiGe, SiC or SiO₂, and no other material's, passivant's or step's energy was checked. In 162 cases drawn at random, a wider search from another seed found a top over 0.1 eV lower in r²SCAN for 11, by up to 1.05 eV (65% of its barrier). In 124 cases, VASP's r²SCAN barrier on the same structures differed by 0.01 eV on average (0.9%).", "notes": ["In RPBE the top's final energy lies 0.01 eV under an end's, which stands for it."], "conventions": "The reaction energy is the end's less the start's. Each is this route's own local minimum, with the reactants or the products side by side, and their lowest form can lie well under it. Atoms keep their numbers in the clean stack, but for added ones and the site's own H, which follow those, and z runs across the layers. Each near atom is given in one periodic image, so a bond may cross the cell's edge. An IAO charge is an atom's charge in our DFT code's intrinsic atomic orbitals.", "bonds_in_HSE06": {"broken": ["N80–H265"], "formed": ["N22–H265"]}, "barrier_eV": {"HSE06": 1.58, "HISS": 1.8, "r²SCAN": 1.51, "RPBE": 1.3}, "reverse_barrier_eV": {"HSE06": 0.09, "HISS": 0.18, "r²SCAN": 0.06, "RPBE": 0.0}, "reaction_energy_eV": {"HSE06": 1.49, "HISS": 1.62, "r²SCAN": 1.45, "RPBE": 1.3}, "agreement_of_the_functionals": {"spread_of_the_barrier": "0.50 eV, or 32% of HSE06's barrier", "all_give_the_reaction_energy_one_sign": true}, "paths": {"HSE06": {"distance_along_it_angstrom": [0.0, 0.29, 0.59, 0.9, 1.2, 1.45, 1.67], "uncorrected_energy_eV": [0.0, 0.03, 0.28, 1.07, 1.58, 1.51, 1.49], "lengths_angstrom": {"N22–H265": [2.25, 2.15, 1.91, 1.55, 1.22, 1.09, 1.06], "N80–H265": [1.01, 1.02, 1.04, 1.24, 1.58, 1.86, 1.98]}}, "r²SCAN": {"distance_along_it_angstrom": [0.0, 0.27, 0.58, 0.87, 1.18, 1.42, 1.62], "uncorrected_energy_eV": [0.0, 0.03, 0.3, 1.03, 1.51, 1.46, 1.45], "lengths_angstrom": {"N22–H265": [2.24, 2.14, 1.89, 1.55, 1.22, 1.09, 1.07], "N80–H265": [1.02, 1.02, 1.05, 1.25, 1.6, 1.86, 1.97]}}}, "hydrogen's_vibrations_in_r²SCAN": {"moving_atoms_with_all_others_held": ["H265"], "harmonic_modes_per_cm": {"start": [581, 1109, 3353], "top": ["847i", 1341, 1434], "end": [981, 1234, 2600]}, "zero_point_energy_to_add_eV": {"barrier": {"H": -0.141, "D": -0.1}, "reverse_barrier": {"H": -0.126, "D": -0.089}, "reaction_energy": {"H": -0.014, "D": -0.01}}}, "rates": {"about": "Estimates as (kT/h) exp(−barrier/kT), with any zero-point term above, and with no entropy or tunnelling. They are for atoms that already lie as at that end, so the supply of a reactant isn't in them. A barrier under 0.15 eV has none, nor has a path with no top between its ends, or an end that is held or that lies over a dip. The isotope ratio is from the harmonic partition functions of the modes above. An error of 0.1 eV is a factor of 18 at 125 °C, and of 6 at 400 °C.", "forward at 125 °C": {"log10_per_second": {"HSE06": -5.3, "HISS": -8.1, "r²SCAN": -4.4, "RPBE": -1.8}, "spread_in_decades": 6.3, "rate_over_that_with_D_for_every_moving_H": 3.8}, "forward at 400 °C": {"log10_per_second": {"HSE06": 2.4, "HISS": 0.7, "r²SCAN": 2.9, "RPBE": 4.5}, "spread_in_decades": 3.8, "rate_over_that_with_D_for_every_moving_H": 2.4}}, "electrons_in_HSE06": {"gap of amorphous Si₃N₄, eV": 4.44, "start": {"iao_charges": {"H265": 0.3, "N80": -1.03, "N22": -1.11}}, "top": {"iao_charges": {"H265": 0.31, "N80": -1.14, "N22": -0.97}, "localised orbitals over the valence edge of amorphous Si₃N₄": [{"eV": -0.16, "spin": "both", "filling": 1.0, "largest_shares": {"N80": 0.41, "N53": 0.09, "N63": 0.08}}]}, "end": {"iao_charges": {"H265": 0.34, "N80": -1.2, "N22": -0.94}, "localised orbitals over the valence edge of amorphous Si₃N₄": [{"eV": 0.09, "spin": "both", "filling": 1.0, "largest_shares": {"N80": 0.56}}]}}, "ends_in_HSE06": {"start": [{"atom": "H265", "bonds_angstrom": {"N80": 1.014}}, {"atom": "N80", "bonds_angstrom": {"H265": 1.014, "Si97": 1.706, "Si140": 1.743}, "bond_angles_degrees": [111.8, 115.5, 117.6]}, {"atom": "N22", "bonds_angstrom": {"Si99": 1.755, "Si157": 1.765, "Si132": 1.786}, "bond_angles_degrees": [103.4, 118.4, 125.1]}], "end": [{"atom": "H265", "bonds_angstrom": {"N22": 1.063}}, {"atom": "N80", "bonds_angstrom": {"Si97": 1.662, "Si140": 1.684}, "bond_angles_degrees": [107.7]}, {"atom": "N22", "bonds_angstrom": {"H265": 1.063, "Si157": 1.851, "Si99": 1.861, "Si132": 1.918}, "bond_angles_degrees": [100.1, 101.0, 102.4, 115.4, 116.7, 121.5]}]}, "near_atoms_in_HSE06_angstrom": {"start": {"H265": [0.5, 0.64, 0.1], "N22": [-0.62, -1.31, 0.05], "N80": [1.21, 1.35, 0.01], "Si132": [0.24, -1.81, -1.43], "Si99": [-0.12, -1.71, 1.69], "N29": [0.95, -0.55, -2.41], "Si157": [-2.38, -1.5, 0.11], "Si140": [2.83, 0.77, -0.27], "Si97": [0.85, 2.71, -0.96], "N24": [3.0, -0.88, 0.24], "N8": [-3.14, -0.46, -1.02], "N54": [1.39, -2.43, 1.8], "N57": [1.43, -2.91, -0.84], "O258": [0.73, 2.17, -2.52], "N26": [-2.95, -1.04, 1.73], "O250": [-0.76, -2.52, -2.49], "N1": [-1.34, -2.87, 2.26], "N47": [3.21, 0.85, -1.97], "N51": [-2.66, -3.14, -0.42], "N6": [3.91, 1.76, 0.67], "N71": [2.21, 3.76, -0.63]}, "top, those over 0.1 Å from the start": {"H265": [0.0, 0.0, 0.0], "N22": [-0.54, -1.09, 0.04], "N80": [1.06, 1.18, -0.04], "Si140": [2.7, 0.76, -0.27], "Si97": [0.81, 2.6, -0.91]}, "end, those over 0.1 Å from the start": {"H265": [-0.29, -0.15, 0.01], "N22": [-0.6, -1.17, 0.04], "N80": [1.11, 1.25, -0.01], "Si132": [0.29, -1.83, -1.53], "Si140": [2.71, 0.78, -0.27], "Si97": [0.84, 2.62, -0.91]}}, "in_a_second_code_eV": {"about": "r²SCAN single points on the same structures, over the start and uncorrected.", "VASP 6.6.1": {"top": 1.52, "end": 1.46}, "our DFT code": {"top": 1.51, "end": 1.45}}, "run_times": ["r²SCAN relaxation in our DFT code (264 atoms): 37 s on 16 vCPUs (AMD EPYC).", "r²SCAN single point with a search for lower states in our DFT code, 4 runs (264 atoms): 89 to 388 s each on 16 vCPUs (AMD EPYC, AMD EPYC 9755, Intel Xeon).", "searches for saddles and their ends with a learned potential, and not DFT (264 atoms): 23 s on one shared H100.", "r²SCAN single point in our DFT code, 3 runs (264 atoms): 69 to 131 s each on 16 vCPUs (Intel Xeon).", "r²SCAN relaxation of a reaction's end in our DFT code, 2 runs (264 atoms): 111 to 119 s each on 16 vCPUs (AMD EPYC, Intel Xeon).", "r²SCAN elastic band in our DFT code (264 atoms): 765 s on 16 vCPUs (Intel Xeon).", "HSE06 relaxation in our DFT code (264 atoms): 22 s on one H200.", "HSE06 single point with a search for lower states in our DFT code (264 atoms): 29 s on one H200.", "HSE06 relaxation of a reaction's end in our DFT code, 2 runs (264 atoms): 227 to 460 s each on 16 vCPUs (AMD EPYC, Intel Xeon).", "HSE06 elastic band in our DFT code (264 atoms): 2,135 s on 32 vCPUs (Intel Xeon).", "HSE06 single point with a search for lower states in our DFT code, 3 runs (264 atoms): 512 to 914 s each on 32 vCPUs (AMD EPYC, Intel Xeon).", "HISS single point with a search for lower states in our DFT code, 3 runs (264 atoms): 511 to 842 s each on 32 vCPUs (AMD EPYC, Intel Xeon).", "HISS single point with a search for lower states in our DFT code (264 atoms): 62 s on one H200.", "RPBE single point with a search for lower states in our DFT code, 4 runs (264 atoms): 52 to 110 s each on 16 vCPUs (AMD EPYC, AMD EPYC 9755, Intel Xeon).", "r²SCAN displacements of hydrogen in our DFT code, 3 runs (264 atoms): 178 to 287 s each on 16 vCPUs (Intel Xeon)."]}